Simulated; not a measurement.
{"formula": "CdS", "space_group": "Fm-3m", "property": "point defect", "of": {"defect": "Ag on Cd's site"}, "method": {"name": "r²SCAN supercell at one k-point, searched from several starting structures in PBEsol, corrected for its size, and set against HSE06's band edges", "program": "VASP 6.6.1, with our DFT code for the band edges and the permittivity, and pydefect 0.10.1 for the correction", "known_error": "Twenty-four acceptors' levels were 0.26 eV from measured ones on average, and mostly too deep; formation energies were 0.5 eV off for Schottky and Frenkel pairs, nearly all in halides, and a like calculation of neutral oxygen vacancies was 0.8 eV off."}, "notes": ["Each charge's spin was chosen at a k-point that splits degenerate levels, and in PBEsol unless another came close there, so a higher one may be the true one. Only the nearest neighbours are listed, so longer bonds may be left out.", "The remaining notes are on the crystal's structure and ground state.", "A real form can lie above another if it is made at high pressure or temperature. DFT can also misrank two forms, as r²SCAN puts rutile above anatase, and hcp Co above bcc."], "caution": "Some of these results are doubtful; see the notes after them.", "structure": {"cell": {"a": 5.453}, "sites": [["Cd", "4a", 0, 0, 0], ["S", "4b", 0.5, 0.5, 0.5]], "relaxed_in": "r²SCAN", "starting_structure": "a calculated one from the Materials Project"}, "values": {"host_band_gap_eV": 1.24, "stable_charges": null, "transition_levels": [{"charges": "0/-1", "above_valence_band_eV": null, "below_conduction_band_eV": null}], "formation_energy_with_fermi_level_at_valence_band_top_eV": {"0": null, "-1": 1.28}, "formation_energy_with_fermi_level_in_mid_gap_eV": null, "growth_for_these_energies": {"favours_the_defect": "most", "chemical_potentials_from_elements_at_0_K_eV": {"Ag": -0.17, "Cd": -1.42}, "in_equilibrium_with": ["solid AgS₂ (structure by analogy)", "solid Ag₂S from the Materials Project"]}, "unpaired_electrons": {"0": 1, "-1": 0}}, "ground_state": {"method": "r²SCAN", "program": "our DFT code", "energy_above_hull_meV_per_atom": 80, "magnetic_order": "none"}, "notes_on_the_results": {"notes": ["Charges from +1 to −3 were calculated, in a supercell of 54 atoms whose images lie 11.6 Å apart. There, at one mean-value k-point, away from Γ, VASP relaxed 15 defect structures with PBEsol, and then, with r²SCAN, the best at each charge that the defect held. A relaxation stops, often at its first step in the second functional, once it is predicted to gain under 4 meV more in the first or 8 meV in the second, and that gain is counted. One that runs out of steps may have up to 50 meV left. The size correction (after Kumagai and Oba) uses a static permittivity of 29.", "Aligned by the mean electrostatic potential, HSE06's valence-band top lies 0.37 eV below r²SCAN's, and its conduction-band bottom 0.14 eV above r²SCAN's, whose gap is 0.72 eV with the supercell's settings. Unless it is said below, a deep level stays put while those edges move, so its depth changes by that edge's shift.", "It isn't clear whether one of its orbitals shifts with a band edge from r²SCAN to HSE06, which leaves its donor level (between 0.54 and 1.02 eV below the conduction-band bottom) unsettled.", "At a charge of −1, it has 6 S at 2.74 to 2.79 Å, where Cd had 6 S at 2.73 Å. At a charge of +1, it has 6 S at 2.48 to 3.00 Å, where Cd had 6 S at 2.73 Å.", "The following capture's numbers are only for information, and aren't settled, since the energy of one of its two charges isn't. At a charge of 0 the defect can capture an electron from the conduction-band bottom, which frees 0.81 eV. The atoms then move, by 2.8 amu^½ Å in mass-weighted distance, and give 0.39 eV to phonons, so the emission peaks at 0.41 eV. Of that relaxation, 0.17 eV is the correction for the cell's size, mostly for the ions' polarisation beyond it. The motion and its forces are only those within the cell. By the forces that set off that motion, the phonons' mean energy is 24 meV, and so the Huang–Rhys factor is 16. That makes the band 0.23 eV wide at half its height in the cold, and 0.35 eV at 300 K. The two states' parabolas cross 0.11 eV up, which is the classical barrier to capture without light. Any error in HSE06's gap passes into these energies. This capture is at the level (0/−1), 0.43 eV above the valence-band top and 0.81 eV below the conduction-band bottom. That isn't among the levels above, since the state at a charge of 0 misses being stable by 0.27 eV where it comes nearest. In that state, with one unpaired electron and 73% of the atoms' spin on one Ag and four S, it has 6 S at 2.62 to 2.89 Å, where Cd had 6 S at 2.73 Å.", "Where Ag has a partly filled d or f shell, its levels are less sure, since r²SCAN misplaces such a shell. Not every starting structure settled in the search for a distortion that traps an electron at a charge of +1, so a lower state at a charge of 0 may have been missed.", "The charge 0 misses being stable by 0.27 eV. But its hole is taken to move with the valence-band top from r²SCAN to HSE06, which adds 0.37 eV, while those at +1 aren't, in much the same structure. So it may be stable, and its energy and levels aren't settled. Whether a charge more positive than 0 is stable isn't known, since that turns on an energy that this method can't give.", "These numbers aren't settled, and are only for information. The charges that came out stable are +1 and −1. With the Fermi level at the valence-band top, the formation energy came out at −0.11 eV at a charge of +1 and 0.85 eV at 0. Counted from the valence-band top, the runs put the level (+1/−1) at 0.70 eV. In mid-gap the formation energy came out at 0.51 eV.", "The remaining notes are on the crystal's structure and ground state.", "The crystal lies 80 meV per atom above another structure of this formula, a measured one (COD 1011054) in space group P6_3mc.", "At its size, the gap in r²SCAN is typically 20 to 40% too narrow, by our tests, and can be under half the real one."]}, "run_times": {"this_property": ["Our DFT code, r²SCAN single point (2 atoms, 6×6×6 k-mesh): 4 s on 4 vCPUs (Intel Xeon Platinum 8259CL).", "Our DFT code, HSE06 single point with band energies (2 atoms, 7×7×7 k-mesh, bands at 3 k-points): 32 s on 16 vCPUs (AMD EPYC).", "Our DFT code, r²SCAN single point with band energies (2 atoms, 432 k-points, bands at 4 k-points): 4 s on 4 vCPUs (AMD EPYC).", "Our DFT code, r²SCAN DFPT Γ-point phonons, permittivity and Born charges with their ground state (2 atoms, 7×7×7 k-mesh, further k-points of its own for the field's response): 11 s on 4 vCPUs (AMD EPYC).", "pydefect, finite-size charge corrections, 19 runs: 2 to 3 s each on 4 vCPUs (AMD EPYC), summing to 44 s.", "Its runs, timed or not, include those on the perfect crystal, and any on an element, but not those behind its hull of competing phases."]}}